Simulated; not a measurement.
{"formula": "Cs3Pb2PaS6", "space_group": "C2/m", "property": "refractive index and optical absorption", "method": {"name": "r²SCAN+rVV10 by independent particles, moved to HSE06's gap, without excitons, local fields, phonons or spin–orbit coupling", "program": "dft", "known_error": "In our tests on 54 crystals with direct gaps over 1.2 eV, it missed the refractive index measured below the gap by 3% on average, while Abbe numbers were about a quarter too high, and absorption near the edge was often only half the measured."}, "notes": ["If p, d or f levels of Pb and Pa form a band edge, spin–orbit coupling mixes them, which can brighten a weak or forbidden transition, though not one that parity forbids, and can shrink the spread between polarisations. r²SCAN+rVV10 misplaces the f levels of Pa, so the transitions from or to them are unreliable.", "The onsets share the error of HSE06's gap. In our three tests on gaps that end in an empty f level, HSE06 without spin–orbit coupling lay 0 to 1.1 eV above the measured optical gap.", "Coordinates of k are in the reciprocal axes of the conventional cell.", "The remaining notes are on the crystal's structure and ground state.", "Few compounds of Pa have been made, so a missing competing phase is likelier than usual.", "Without spin–orbit coupling, the gap in r²SCAN+rVV10 of a compound of Pb, Bi or Po can be far wider than the real one, as it is in PbTe and Bi₂Te₃.", "With spin–orbit coupling a gap in r²SCAN+rVV10 is usually too narrow, so it needn't be nearer the real one than the gap without."], "caution": "Some of these results are doubtful; see the notes after them.", "structure": {"cell": {"a": 7.384, "b": 12.72, "c": 8.26, "beta": 106.97}, "sites": [["Cs", "2a", 0, 0, 0], ["Cs", "4g", 0, 0.3211, 0], ["Pb", "4h", 0, 0.1654, 0.5], ["Pa", "2d", 0, 0.5, 0.5], ["S", "4i", 0.2649, 0, 0.6933], ["S", "8j", 0.2125, 0.3491, 0.6867]], "relaxed_in": "r²SCAN+rVV10", "starting_structure": "a calculated one from the Alexandria database"}, "values": {"refractive_index_at_long_wavelengths": 2.35, "electronic_permittivity": 5.53, "refractive_index_at_589_nm": 2.49, "refractive_index_at_589_nm_by_polarisation": {"perpendicular to the ab plane": 2.34, "along b": 2.56, "along a": 2.57}, "birefringence_at_long_wavelengths": 0.176, "birefringence_at_589_nm": 0.236, "abbe_number": 12, "onset_of_direct_absorption_at_1_per_μm_eV": 3.21, "onset_above_band_gap_eV": 0.58, "onset_of_direct_absorption_at_10_per_μm_eV": 3.51, "direct_absorption_at_589_nm_per_μm": 0, "efficiency_of_an_ideal_solar_cell_0.5_μm_thick_by_direct_absorption_percent": 2.7}, "ground_state": {"method": "r²SCAN+rVV10", "program": "dft", "energy_above_hull_meV_per_atom": 0, "magnetic_order": "none"}, "notes_on_the_results": {"notes": ["Every transition is moved up by 0.88 eV, which makes the least direct gap 2.78 eV, as in HSE06. The band gap in HSE06 is 2.64 eV, and without phonons nothing is absorbed between the two.", "The transition across r²SCAN+rVV10's least direct gap, at the zone-boundary point k = (0, 0, 0.5), is forbidden or nearly so: its Kane energy 2|p|²/m is under 0.01 eV. The first transition at that point whose mean Kane energy is 1 eV or more lies 1.90 eV higher.", "Direct absorption that is under 1 per μm, but can still matter in a thick piece, begins at the least direct gap of 2.78 eV.", "Some polarisation reaches 1 per μm at 3.19 eV, and at 3.29 eV all of them do, a spread of 0.10 eV. The first polarisation lies along b and the last nearly perpendicular to the ab plane, 90° apart.", "Up to 10 eV, the mean ε₂, smoothed by 0.1 eV, has peaks of 11 at 6.0 eV and 4.2 at 8.4 eV.", "Sunlight (AM1.5G) offers 4.6 mA/cm² above the band gap of 2.64 eV, of which a film 500 nm thick on a mirror, with no reflection at its front, absorbs 1.3 by direct transitions. With only the radiative loss of a perfect absorber with that gap, a film's efficiency would be 2.7%.", "Spin–orbit coupling, which is left out, narrows the least direct gap by 0.14 eV, and may move the onsets by as much. The Abbe number would be lower, with the edge so near to blue light."]}, "run_times": {"this_property": ["HSE06 single point with band energies (12 atoms, 3×3×3 k-mesh, bands at 6 k-points): 3.1 min on 16 vCPUs (Intel Xeon).", "r²SCAN+rVV10 single point with independent-particle optics (12 atoms, 48 k-points, 129 bands, k·p interpolation between the k-points): 1.9 min on 4 vCPUs (Intel Xeon).", "r²SCAN+rVV10 single point with independent-particle optics (12 atoms, 48 k-points, 1 k-point for the optics, 36 empty bands): 62 s on 4 vCPUs (Intel Xeon).", "Together these used 62 vCPU-minutes."]}}